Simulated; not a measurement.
{"formula": "Y5SbS4", "space_group": "Immm", "property": "optical response and colour of a metal", "method": {"name": "r²SCAN", "program": "dft", "known_error": "In our tests on 21 metals, its reflectance near 633 nm missed the measured one by 4 percentage points in the median, but by 19 to 28 in copper, TiN and AuAl₂, and in an earlier test by 38 in VN."}, "notes": ["The spectrum is that of independent particles, without local fields or spin–orbit coupling. The free electrons' damping isn't calculated, but taken as 0.1 eV. The transitions between bands are smeared by 0.1 eV, and their lifetimes, which would smooth peaks and dips, are left out.", "A reflectance is a flat surface's at normal incidence, and the colour is that of its mirror reflection in daylight. They and ε are means over polarisations. The film is free-standing and has that mean ε, and the sunlight is AM1.5G. The sphere is far smaller than the wavelength, and a value for a range is a mean over photon energy. The dip is the lowest clear local minimum from 390 to 750 nm, and its place is only rough.", "The lowest plasmon is taken as the first energy at which ε₁ rises through zero with an ε₂ under 2, or under 5 if that zero is sharp. The strongest peak of energy loss can lie far higher. Over 8 eV ε₁ often grazes zero, so the plasmon can be many eV wide, and another zero could have counted. Its energy hasn't been tested against measurement."], "values": {"unscreened_plasma_energy_of_free_electrons_eV": 5.09, "least_unscreened_plasma_energy_over_polarisations_eV": 4.09, "polarisation_of_plasmon_and_onset": "along b", "lowest_plasmon_eV": 17.03, "interband_onset_eV": null, "reflectance_percent": {"450 nm": 16, "550 nm": 24, "633 nm": 57, "650 nm": 62}, "permittivity_at_633_nm": {"ε1": -3.1, "ε2": 2.5}, "dip_in_reflectance": {"wavelength_nm": 480, "reflectance_percent": 14}, "interband_ε2": {"0.5 eV": 41, "0.75 eV": 15, "1 eV": 7.2, "1.25 eV": 3.9, "1.5 eV": 3.0, "2 eV": 2.1, "3 eV": 3.6, "5 eV": 5.1}, "plasmonic_quality_−ε1/ε2_at_633_nm": 1.2, "colour_CIELAB": {"L*": 62, "a*": 25, "b*": 25, "C*": 36}, "sunlight_absorbed_by_an_opaque_piece_percent": 39, "daylight_through_a_10_nm_film_percent": 76, "width_of_hyperbolic_range_eV": 0.0, "absorption_of_a_small_sphere_in_water_um2_per_um3": {"400 to 700 nm": 36, "700 to 1350 nm": 11}, "mean_interband_ε2_from_800_to_2500_nm": 12}, "structure": {"cell": {"a": 4.007, "b": 5.713, "c": 20.005}, "sites": [["Y", "2a", 0, 0, 0], ["Y", "4i", 0, 0, 0.1994], ["Y", "4i", 0, 0, 0.3895], ["Sb", "2d", 0.5, 0, 0.5], ["S", "4j", 0.5, 0, 0.1016], ["S", "4j", 0.5, 0, 0.2952]], "relaxed_in": "r²SCAN", "starting_structure": "a calculated one from the Alexandria database"}, "ground_state": {"method": "r²SCAN", "program": "dft", "energy_above_hull_meV_per_atom": 55, "magnetic_order": "none"}, "notes_on_the_results": {"notes": ["The free electrons' plasma energy is 5.09 eV (5.3 along a, 5.7 along b and 4.1 along c). The plasmon is given for light polarised along b, where the crystal conducts best. That polarisation's ε₁ first rises through zero at 2.18 eV, but with an ε₂ of 2.0 that is too damped to count as a plasmon. With such a loss a zero counts only if its width is under a fifth of its energy, and this one's width is 0.45 eV. The lowest zero that is sharp, or has little loss, is the plasmon at 17.03 eV.", "For light polarised along b, the ε₂ of the transitions between bands is already over 1 at 0.3 eV, the lowest energy that is looked at, so no onset is given. A clear window, in which it stays under 1 just above the plasmon, is looked for only where the plasmon lies under 5 eV.", "At 633 nm, depending on the polarisation, it reflects 60% along a, 51% along b and 61% along c, a contrast of 10 points.", "Between 0.5 and 5 eV, a small sphere of it in water absorbs with its most prominent peak at 1.93 eV, where its cross-section for each volume is 75 μm² per μm³ and ε is −3.5 + 2.4i for the polarisation that absorbs most. The sphere's plasmon needs ε₁ near −3.5 and a small ε₂.", "From 2.18 eV to 2.38 eV, ε₁ is negative for one polarisation and positive for another, and that is the widest of several such stretches. But to count as hyperbolic it has to be larger in size than ε₂ in both, and no such range is 0.05 eV wide. Within that stretch it comes nearest at 2.25 eV, where ε is −0.69 + 2.5i along a, 0.60 + 2.2i along b and −0.60 + 2.6i along c."]}, "run_times": {"this_property": ["r²SCAN single point with independent-particle optics (10 atoms, 336 k-points, 84-point k-mesh for the optics, 139 bands, k·p interpolation between the k-points): 2.4 min on 4 vCPUs (AMD EPYC)."]}}